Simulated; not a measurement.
{"formula": "KCuS", "space_group": "Pnma", "property": "point defect", "of": {"defect": "interstitial H"}, "method": {"name": "DD-RSH-CAM supercell at one k-point, with the atoms held where r²SCAN+rVV10 left them after a search in PBEsol, and corrected for its size", "program": "VASP 6.6.1, with our DFT code for the band gap and the permittivities, and pydefect 0.10.1 for the correction", "known_error": "Hydrogen's levels were 0.13 eV from measured ones on average in eight semiconductors."}, "notes": ["Charges from +1 to −1 were calculated, in a supercell of 48 atoms whose images lie 12.1 Å apart. There, at one mean-value k-point, away from Γ, VASP relaxed eleven defect structures with PBEsol, and then, with r²SCAN+rVV10, the best at each charge that the defect held. A relaxation stops, often at its first step in the second functional, once it is predicted to gain under 4 meV more in the first or 8 meV in the second, and that gain is counted. One that runs out of steps may have up to 50 meV left. The size correction (after Kumagai and Oba) uses a static permittivity of 5.1 to 6.7 by axis.", "Only its likeliest places were calculated, so a lower one may have been missed. Only the nearest neighbours are listed, so longer bonds may be left out.", "The remaining notes are on the crystal's structure and ground state.", "A real form can lie above another if it is made at high pressure or temperature. DFT can also misrank two forms, as r²SCAN puts rutile above anatase, and hcp Co above bcc.", "r²SCAN+rVV10 puts Cu's and Ag's filled d levels too high, so such a compound's gap is typically 0.6 to 1.1 eV too narrow, and can close."], "values": {"host_band_gap_eV": 4.66, "stable_charges": [1, 0, -1], "transition_levels": [{"charges": "+1/0", "above_valence_band_eV": 2.58, "below_conduction_band_eV": 2.08}, {"charges": "0/-1", "above_valence_band_eV": 2.86, "below_conduction_band_eV": 1.8}]}, "structure": {"cell": {"a": 10.629, "b": 5.224, "c": 6.179}, "sites": [["K", "4c", 0.1556, 0.25, 0.4791], ["Cu", "4a", 0, 0, 0], ["S", "4c", 0.4114, 0.25, 0.7278]], "relaxed_in": "r²SCAN+rVV10", "starting_structure": "a calculated one from the Materials Project"}, "ground_state": {"method": "r²SCAN+rVV10", "program": "our DFT code", "energy_above_hull_meV_per_atom": 24, "magnetic_order": "none"}, "notes_on_the_results": {"notes": ["VASP then ran DD-RSH-CAM on three of the defect's structures and on the perfect cell, with the atoms held. Those are the states that were stable in r²SCAN or might become so, and the hybrid hasn't tested any other charge. The valence-band top is the perfect cell's highest level, moved by r²SCAN's step from its k-point to the true top, and the gap of 4.7 eV is DD-RSH-CAM's by our DFT code. DD-RSH-CAM's share of exact exchange falls from 100% at short range to 27% at long range, which is the inverse of the crystal's electronic permittivity, and is half way between at 0.4 Å. In our tests DD-RSH-CAM gives Cu₂O its measured gap, but makes those of CuCl, CuBr and CuI 0.5 to 0.8 eV too wide.", "As the Fermi level rises through the gap, the defect's charge goes from +1 to 0, then −1. (+1/0) lies 2.58 eV above the valence-band top and 2.08 eV below the conduction-band bottom. (0/−1) lies 2.86 eV above the valence-band top and 1.80 eV below the conduction-band bottom.", "Counting from the valence-band top, the study from r²SCAN+rVV10's energies, in HSE06's gap of 2.9 eV, has (+1/0) at 0.86 eV; (0/−1) at 1.81 eV. That puts (+1/0) 2.09 eV and (0/−1) 1.14 eV below HSE06's conduction-band bottom.", "At a charge of +1, it has 1 S at 1.35 Å, and one K atom has moved 1.2 Å away from it. At a charge of 0, with one unpaired electron and 76% of the atoms' spin on two Cu and one H, it has 2 Cu at 1.66 Å. At a charge of −1, it has 2 Cu at 1.76 Å.", "The remaining notes are on the crystal's structure and ground state.", "Another structure of this formula, one from Alexandria in space group Cmcm, lies 12 meV per atom below the crystal."]}, "run_times": {"this_property": ["Our DFT code, r²SCAN DFPT permittivity and Born charges with their ground state (12 atoms, 48 k-points, further k-points of its own for the field's response): 45 s on 16 vCPUs (AMD EPYC).", "Our DFT code, RPA@r²SCAN dielectric matrix at one q-point with its ground state (12 atoms, 2 k-points, 1,431 empty bands, 150 eV screening cutoff): 36 s on 16 vCPUs (AMD EPYC).", "Our DFT code, DD-RSH-CAM single point (12 atoms, 32 k-points): 96 s on 16 vCPUs (AMD EPYC).", "Our DFT code, DD-RSH-CAM's screened stand-in single point with band energies (12 atoms, 32 k-points, bands at 1 k-point): 96 s on 16 vCPUs (AMD EPYC).", "Our DFT code, r²SCAN single point, 2 runs (12 atoms): 11 s (36 k-points) and 14 s (108 k-points) on 4 vCPUs (AMD EPYC).", "Our DFT code, r²SCAN single point with band energies (12 atoms, 36 k-points, bands at 67 k-points): 7 s on 16 vCPUs (AMD EPYC).", "Our DFT code, r²SCAN single point with band energies (12 atoms, 36 k-points, bands at 15 k-points): 12 s on 4 vCPUs (AMD EPYC).", "Our DFT code, HSE06 single point with band energies (12 atoms, 32 k-points, bands at 1 k-point): 89 s on 16 vCPUs (AMD EPYC).", "Our DFT code, r²SCAN single point with band energies (12 atoms, 64 k-points, bands at 4 k-points): 13 s on 4 vCPUs (AMD EPYC).", "Our DFT code, r²SCAN DFPT Γ-point phonons, permittivity and Born charges with their ground state (12 atoms, 48 k-points, further k-points of its own for the field's response): 76 s on 16 vCPUs (AMD EPYC).", "pydefect, finite-size charge corrections, 13 runs: 2 s each on 4 vCPUs, summing to 26 s.", "Its runs, timed or not, include those on the perfect crystal, and the semilocal search for the defect's structures."]}}